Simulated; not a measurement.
{"formula": "Hf5Cu3", "space_group": "P4/mmm", "property": "plasma frequency and Fermi velocity", "method": {"name": "r²SCAN", "program": "The DFT code and BoltzTraP2 26.3.1", "known_error": "In our tests on 28 metals, its plasma frequencies missed the measured ones by 13% in the median and were mostly too high, most of all in the magnets Fe and FeSn, at 1.7 and 2.6 times the measured."}, "notes": ["BoltzTraP2 interpolated the bands from 366 irreducible k-points. The sums over the Fermi surface are at 300 K, without spin–orbit coupling. The plasma frequency is Drude's, unscreened. All electrons are taken to have one mean free path λ, which isn't calculated. Correlations that make electrons heavier are left out.", "These are the figures of the magnetic order that is given, and can change much with that order."], "caution": "The crystal's structure or ground state is in some doubt; see the notes after the results.", "structure": {"cell": {"a": 3.162, "c": 14.477}, "sites": [["Hf", "1a", 0, 0, 0], ["Hf", "2g", 0, 0, 0.2355], ["Hf", "2h", 0.5, 0.5, 0.3799], ["Cu", "1b", 0, 0, 0.5], ["Cu", "2h", 0.5, 0.5, 0.1124]], "relaxed_in": "r²SCAN", "starting_structure": "a calculated one from the Alexandria database"}, "values": {"plasma_frequency_eV": 3.29, "rms_fermi_velocity_1e5_m_per_s": 3.51, "resistivity_times_mean_free_path_1e-16_ohm_m2": 17.4, "lowest_plasma_frequency_eV": 2.61, "highest_plasma_frequency_eV": 3.58, "resistivity_times_mean_free_path_along_best_axis_1e-16_ohm_m2": 14.2, "resistivity_times_mean_free_path_along_worst_axis_1e-16_ohm_m2": 31.8, "spin_polarisation_of_current_percent": -10}, "ground_state": {"method": "r²SCAN", "program": "dft", "energy_above_hull_meV_per_atom": 33, "magnetic_order": "ferromagnetic", "kind_of_order_is_decided_in_this_method": false}, "notes_on_the_results": {"notes": ["The plasma frequency is 3.58 eV in the ab plane and 2.61 along c, with a root mean square of 3.29.", "The resistivity times λ is 14.2 × 10⁻¹⁶ Ω m² in the ab plane and 31.8 along c, with a harmonic mean of 17.4.", "The mean plasma frequency is 2.21 eV for the majority spin and 2.44 eV for the minority spin, which add in squares. In these sums the two spins have 0.29 and 0.31 states per eV and atom, with root-mean-square velocities of 3.38 and 3.62 × 10⁵ m/s. With one relaxation time, the current's spin polarisation is 10%, in favour of the minority spin.", "The remaining notes are on the crystal's structure and ground state.", "The magnetic order is undecided, since the lowest states are too close to rank with confidence. DFT often gives a metal weak moments that the real one lacks, so this one's may not be real."]}, "run_times": {"this_property": ["r²SCAN single point with band energies, 5 runs (8 atoms, 676 k-points, spin-polarised): from 37 s (bands at 63 k-points) to 55 s (bands at 320 k-points) on 16 vCPUs (Intel Xeon), summing to 3.6 min.", "BoltzTraP2, band interpolation and Boltzmann transport, 3 runs (8 atoms): from 5 s (13 bands, 63 irreducible k-points) to 8 s (14 bands, 144 irreducible k-points) on 4 vCPUs (Intel Xeon), summing to 20 s.", "Together these used 59 vCPU-minutes."]}}